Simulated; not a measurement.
{"formula": "C34H42Si4", "space_group": "P-1", "property": "relaxed structure and formation energy", "method": {"name": "r²SCAN+rVV10", "program": "dft", "known_error": "On molecular and organic crystals with hydrogen in our tests, none with a Hubbard U, it put 14 formation energies 0.1 eV per atom below their measured enthalpies, and made volumes 5% too small, on average. Its competing phases and elements may have used any of our builds. Put on one zero, their energies agreed within 0.13 meV per atom in nine of ten, but about one magnetic run in fifty ended in another state."}, "notes": ["The hull is built from a list of measured and predicted phases of these elements, in the same method. Most of those were relaxed by a learned potential and then loosely by DFT, which in a few left the potential's cell as it was.", "The formation energy leaves out zero-point energy, which matters with so much hydrogen.", "The cohesive energy is relative to free atoms, and not to free molecules.", "An organic compound can lie far above the hull and still keep, since its bonds change only over high barriers.", "The groups are judged by their atoms' distances, and leave out bonds to metals.", "A label such as Si1 counts that element's sites, in the structure's order.", "The formation energy is relative to diamond Si, graphite and H₂ molecules.", "Our list of phases has no other structure of this formula, so none was compared."], "caution": "Some of these results are doubtful; see the notes after them.", "values": {"formation_energy_eV_per_atom": -0.026, "energy_above_hull_meV_per_atom": 175, "cohesive_energy_eV_per_atom": 4.77, "band_gap_eV": 1.29, "gap_is_direct": false, "least_direct_gap_eV": 1.38, "density_g_per_cm3": 1.14, "volume_Å3_per_atom": 10.3, "magnetic_order": "none", "covalent_groups_of_non_metals_per_formula_unit": {"C34H42Si4": 1}, "dimensions_of_bonding": 0, "is_polar": false, "nearest_neighbours_Å": {"C–H": 1.08, "C–C": 1.22, "Si–C": 1.83}, "neighbours": {"Si1 and Si2": "4 C at 1.83 to 1.87 Å [SiC₄ tetrahedron]", "C1, C7, C9 and C13": "3 C at 1.38 to 1.43 Å", "C2 and C6": "1 C at 1.22 Å and 1 Si at 1.83 Å (C–C–Si 171 to 172°)", "C3, C5, C10, C11, C16 and C17": "3 H at 1.09 Å and 1 Si at 1.86 to 1.87 Å", "C4 and C8": "2 C (1 at 1.22 and 1 at 1.41 Å) (176° apart)", "C12, C14 and C15": "1 H at 1.08 Å and 2 C at 1.36 to 1.43 Å (C–C–C 120 to 121°)", "H1, H2, H3, H4, H5, H6, H7, H8, H9, H10, H11, H12, H13, H14, H15, H16, H17, H18, H19, H20 and H21": "1 C at 1.08 to 1.09 Å"}, "lowest_mixture_of_other_formulas": [{"formula": "CH4", "space_group": "I-43m", "share_of_atoms": 0.656, "formation_energy_eV_per_atom": -0.258, "structure_is_from": "the Materials Project"}, {"formula": "C", "share_of_atoms": 0.244}, {"formula": "SiC", "space_group": "P6_3mc", "share_of_atoms": 0.1, "formation_energy_eV_per_atom": -0.324, "structure_is_from": "the Materials Project"}], "energy_above_that_mixture_meV_per_atom": 175}, "structure": {"cell": {"a": 5.644, "b": 11.082, "c": 13.824, "alpha": 99.89, "beta": 93.33, "gamma": 103.6}, "sites": [["Si", "2i", 0.1702, 0.1129, 0.2162], ["Si", "2i", 0.1962, 0.696, 0.3873], ["C", "2i", 0.0158, 0.4057, 0.0563], ["C", "2i", 0.0156, 0.3258, 0.7234], ["C", "2i", 0.0048, 0.7007, 0.4932], ["C", "2i", 0.0389, 0.311, 0.1099], ["C", "2i", 0.0878, 0.9742, 0.7244], ["C", "2i", 0.0732, 0.2298, 0.1546], ["C", "2i", 0.1965, 0.6096, 0.0085], ["C", "2i", 0.182, 0.341, 0.7881], ["C", "2i", 0.2124, 0.515, 0.0656], ["C", "2i", 0.2696, -0.0019, 0.1214], ["C", "2i", 0.3413, 0.5604, 0.3825], ["C", "2i", 0.3978, 0.7167, 0.0182], ["C", "2i", 0.3856, 0.3594, 0.8584], ["C", "2i", 0.3998, 0.2674, 0.9176], ["C", "2i", 0.4242, 0.5332, 0.1309], ["C", "2i", 0.4322, 0.201, 0.3102], ["C", "2i", 0.4334, 0.8476, 0.3973], ["H", "2i", -0.0827, 0.7794, 0.4986], ["H", "2i", 0.0417, 0.057, 0.7028], ["H", "2i", 0.1396, 0.3866, 0.5165], ["H", "2i", 0.127, 0.9152, 0.6587], ["H", "2i", 0.1323, 0.9589, 0.0577], ["H", "2i", 0.2105, 0.4704, 0.3517], ["H", "2i", 0.1159, 0.7105, 0.5628], ["H", "2i", 0.2558, 0.0079, 0.7749], ["H", "2i", 0.2466, 0.1855, 0.9113], ["H", "2i", 0.2987, 0.9187, 0.1538], ["H", "2i", 0.4977, 0.5708, 0.3391], ["H", "2i", 0.4079, 0.5572, 0.4577], ["H", "2i", 0.387, 0.7864, 0.9731], ["H", "2i", 0.3798, 0.2738, 0.3624], ["H", "2i", 0.4412, 0.0416, 0.0943], ["H", "2i", 0.3505, 0.9278, 0.4008], ["H", "2i", 0.436, 0.4615, 0.1739], ["H", "2i", 0.4389, 0.1346, 0.5363], ["H", "2i", 0.4113, 0.7533, 0.7249], ["H", "2i", 0.492, 0.1361, 0.3518], ["H", "2i", 0.5395, 0.8445, 0.3337]], "relaxed_in": "r²SCAN+rVV10", "before_relaxation": {"source": "a measured one from the Crystallography Open Database", "space_group": "P-1", "cell": {"a": 6.074, "b": 11.276, "c": 14.146, "alpha": 99.13, "beta": 96.3, "gamma": 105.02}, "sites": [["Si", "2i", 0.1782, 0.1191, 0.2114], ["Si", "2i", 0.1824, 0.6998, 0.3709], ["C", "2i", 0.0227, 0.4061, 0.0525], ["C", "2i", 0.0325, 0.3273, 0.737], ["C", "2i", 0.044, 0.743, 0.4748], ["C", "2i", 0.0508, 0.31, 0.1043], ["C", "2i", 0.062, 0.9624, 0.732], ["C", "2i", 0.0878, 0.2318, 0.1474], ["C", "2i", 0.1873, 0.608, 0.0075], ["C", "2i", 0.1938, 0.3444, 0.7998], ["C", "2i", 0.2095, 0.5138, 0.0608], ["C", "2i", 0.2607, 0.0062, 0.1232], ["C", "2i", 0.2702, 0.557, 0.378], ["C", "2i", 0.3811, 0.7142, 0.016], ["C", "2i", 0.3986, 0.3634, 0.8684], ["C", "2i", 0.4194, 0.272, 0.9248], ["C", "2i", 0.4215, 0.5316, 0.122], ["C", "2i", 0.4269, 0.2087, 0.305], ["C", "2i", 0.4372, 0.8278, 0.3638], ["H", "2i", 0.0087, 0.8206, 0.4715], ["H", "2i", 0.0149, 0.0222, 0.6991], ["H", "2i", 0.0959, 0.3214, 0.5267], ["H", "2i", 0.1031, 0.9025, 0.6862], ["H", "2i", 0.1311, 0.9639, 0.0733], ["H", "2i", 0.1356, 0.4877, 0.3726], ["H", "2i", 0.1467, 0.7524, 0.5338], ["H", "2i", 0.1929, 0.0051, 0.7812], ["H", "2i", 0.2949, 0.2021, 0.921], ["H", "2i", 0.3077, 0.946, 0.1556], ["H", "2i", 0.3541, 0.5406, 0.3261], ["H", "2i", 0.3669, 0.5681, 0.439], ["H", "2i", 0.3703, 0.7754, 0.9802], ["H", "2i", 0.3789, 0.2651, 0.3511], ["H", "2i", 0.3862, 0.0497, 0.0947], ["H", "2i", 0.395, 0.9045, 0.3667], ["H", "2i", 0.4383, 0.47, 0.1565], ["H", "2i", 0.4435, 0.1631, 0.5829], ["H", "2i", 0.4542, 0.7444, 0.725], ["H", "2i", 0.4854, 0.152, 0.3375], ["H", "2i", 0.4925, 0.8084, 0.3039]]}}, "measured": ["Measured at an unlisted temperature: a = 6.074 Å, b = 11.276 Å, c = 14.146 Å, α = 99.13°, β = 96.30° and γ = 105.02° (Islam et al., Organic & biomolecular chemistry, 2021; COD 7158366). The relaxed volume is 9.7% smaller. In the measured cell, the relaxed fractional coordinates put the farthest atom 0.84 Å from its measured place."], "notes_on_the_results": {"notes": ["DFT reaches this structure both by itself and after a learned potential has taken the relaxation's first steps. No distortion of lower symmetry was looked for, except any that an order of spins or orbitals brings, so the crystal may be unstable against one.", "The crystal's relaxation moved far from the starting structure.", "Its volume ends 10% smaller and its cell's a ends 7% shorter than in the measured structure from which it began. The calculation leaves out thermal and zero-point expansion.", "The strongest bonds, judged by their lengths, form separate Si₄C₃₄H₄₂ groups, and the shortest contact between those is H–H at 2.25 Å. Between atoms other than H it is C–C at 3.40 Å.", "No moments survive from a start with parallel spins.", "The band gap is indirect, from the zone-boundary point k = (0, 0.5, 0) to the zone-boundary point k = (0.5, −0.5, 0). The least direct gap lies at the zone-boundary point k = (0.5, −0.5, 0). Here k is in the reciprocal axes of the conventional cell.", "In our tests on crystals of molecules, so narrow a gap in r²SCAN+rVV10 was typically 25 to 40% narrower than HSE06's, which may itself be too narrow."]}, "run_times": {"relaxation_and_ground_state": ["The learned potential PET-MAD, first guess at the structure, which DFT may not use (80 atoms): 45 s on 4 vCPUs (Intel Xeon).", "r²SCAN+rVV10 single point, 2 runs (80 atoms, 12 k-points, spin-polarised): 24 to 27 s each on 16 vCPUs (Intel Xeon).", "r²SCAN+rVV10 relaxation, 6 runs (80 atoms): from 6 s (12 k-points, 2 steps) to 81 s (16 k-points, 12 steps) on 16 vCPUs, summing to 3.0 min.", "r²SCAN+rVV10 single point with band energies, 2 runs (80 atoms, 16 k-points): 46 s (bands at 52 k-points) and 52 s (bands at 86 k-points) on 16 vCPUs (Intel Xeon).", "Together these used 90 vCPU-minutes."]}}